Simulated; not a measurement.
{"material": "amorphous Si₉₅Na₅ oxide", "family": "silicate glasses and oxynitrides", "design": {"base": "Si", "second": "Na", "second_percent": 5, "third": null, "third_percent": 0, "fourth": null, "fourth_percent": 0, "nitrogen": 0}, "nominal_atomic_percent": {"Na": 1.71, "O": 65.81, "Si": 32.48}, "method": "One cell of this glass, which learned potentials quenched from the melt and DFT then relaxed. One cell's values scatter about the glass's. Springs kept the hot anions from pairing. So fast a quench leaves more disorder than a real glass has, and the composition may really crystallise or unmix. VASP then calculated the cells in r²SCAN+rVV10 at one k-point, without spin. A cell counts as relaxed if no force is over 0.15 eV/Å. A learned potential proposes how the ions follow a strain or a field, and directions in which it slides are pinned. That can leave one cell's modulus a fifth too high. The moduli are Voigt's averages, an upper bound. Neighbours are counted within 1.32 times the cation's usual distance to its three nearest anions, and their means are over the cations. The mean bond length averages each kind of bond's median. The formation energy is from the elements' crystals and molecules, whose runs had their own cutoff and k-meshes, with no correction. The electrons' responses are plain r²SCAN's. The spectrum is of independent electrons on a finer mesh, with the empty bands raised by HSE06's shift. Tauc's line is fitted where α is 30,000 to 200,000 per cm, and no gap is given where it ends well below the cells' lowest transitions. The index is at 633 nm, from ε∞ in a finite field, with that spectrum's dispersion.", "check_against_measurements": {"summary": "Against measurements on dense films and bulk glasses of oxides and oxynitrides, this method's mean error, and its root-mean-square error in a change, were: density 1% low and 5% (45 cases); Young's modulus 18% low and 21% (29 cases); index 1% high and 3% (34 cases); dielectric constant κ 3% low and 37% (76 cases); Tauc gap 13% low and 23% (31 cases, and 1 with no value). Over amorphous materials of all sorts, they were 1% high and 2% for 50 bond lengths, and 1% high and 13% for 53 coordination numbers. No formation energy or thermal conductivity was compared.", "properties": {"density": {"bar": "met", "least_change_taken_as_resolved": "12%"}, "Young's modulus": {"bar": "missed, with an error in a change of 21% (23% among films), against a bar of 11% and 64% for predicting no change", "least_change_taken_as_resolved": "26%"}, "refractive index": {"bar": "missed, with an error in a change of 4.1% among films, against a bar of 3.5% and 19% for predicting no change", "least_change_taken_as_resolved": "7%"}, "dielectric constant κ": {"bar": "missed, with an error in a change of 37% (45% among films), against a bar of 15% and 90% for predicting no change", "least_change_taken_as_resolved": "57%"}, "Tauc gap": {"bar": "missed, with an error in a change of 23%, against a bar of 9% and 39% for predicting no change", "least_change_taken_as_resolved": "26%"}, "mean bond length": {"bar": "missed, with an error in a change of 2.7% among films, against a bar of 2% and 22% for predicting no change", "least_change_taken_as_resolved": "4%"}, "mean coordination number": {"bar": "missed, with an error in a change of 13% (15% among films), against a bar of 10% and 69% for predicting no change", "least_change_taken_as_resolved": "17%"}}}, "atoms_in_the_cell": {"Na": 2, "O": 67, "Si": 33}, "density_g_per_cm3": 2.432, "youngs_modulus_gpa": 68.924, "mean_coordination": 4.114, "mean_bond_length_angstrom": 1.694, "formation_energy_ev_per_atom": -2.946, "static_dielectric_constant": 4.349, "refractive_index": 1.506, "tauc_gap_ev": 7.563, "bulk_modulus_gpa": 35.484, "shear_modulus_gpa": 29.298, "electronic_dielectric_constant": 2.244, "hse06_gap_between_levels_at_gamma_ev": 5.065, "failures": [], "structure_from_the_learned_potential": {"cubic_cell_side_angstrom": 11.212, "positions_angstrom": {"Na": [[10.535, 10.835, 5.183], [7.536, 10.875, 2.409]], "O": [[5.616, 5.971, 1.658], [1.992, 2.173, 5.687], [1.086, 8.9, 3.563], [0.266, 5.121, 1.803], [6.863, 8.432, 5.794], [8.97, 4.04, 11.198], [9.948, 7.225, 1.959], [11.084, 1.184, 1.353], [4.623, 6.038, 5.966], [6.568, 1.974, 5.62], [4.09, 0.863, 1.03], [1.725, 8.425, 9.663], [2.45, 2.028, 8.552], [6.622, 5.052, 7.255], [9.908, 5.425, 3.879], [1.004, 0.575, 10.314], [8.472, 1.641, 1.221], [0.064, 1.091, 7.939], [10.311, 8.624, 9.18], [5.269, 0.678, 9.895], [8.765, 9.721, 6.204], [3.499, 6.605, 3.641], [7.976, 9.241, 10.341], [2.301, 10.663, 8.349], [10.961, 4.273, 9.26], [9.238, 2.487, 9.192], [6.65, 11.036, 7.141], [5.619, 1.439, 3.1], [9.443, 0.486, 3.386], [3.361, 8.902, 2.262], [4.554, 3.402, 1.677], [11.072, 6.711, 10.776], [5.29, 4.617, 3.839], [6.594, 10.781, 4.604], [3.378, 8.921, 4.891], [7.132, 3.85, 1.936], [2.886, 4.46, 4.94], [0.591, 3.761, 4.197], [3.012, 1.844, 3.229], [9.313, 7.918, 4.478], [9.925, 3.107, 2.627], [5.559, 8.108, 3.349], [6.751, 2.697, 10.842], [8.717, 6.82, 6.81], [4.628, 6.111, 8.633], [8.555, 5.226, 8.91], [2.273, 4.586, 9.064], [4.146, 3.854, 7.385], [4.463, 3.159, 9.801], [6.506, 2.233, 8.265], [1.337, 7.536, 1.396], [3.546, 10.058, 10.586], [0.871, 9.22, 6.2], [4.178, 8.668, 8.471], [0.582, 6.533, 8.281], [7.197, 8.16, 1.346], [6.804, 7.391, 8.403], [5.946, 10.245, 0.552], [0.931, 4.341, 6.808], [9.23, 11.069, 9.021], [4.253, 0.793, 5.256], [1.863, 11.067, 4.588], [8.753, 1.402, 6.975], [5.583, 7.947, 10.519], [10.252, 10.233, 0.061], [1.358, 10.22, 1.223], [7.649, 6.471, 3.197]], "Si": [[6.454, 7.168, 2.384], [0.872, 4.947, 8.321], [9.418, 4.041, 9.632], [9.23, 6.77, 3.342], [5.006, 5.231, 7.306], [4.283, 1.904, 2.24], [0.328, 11.166, 0.44], [2.92, 9.431, 9.215], [0.044, 6.616, 1.176], [9.693, 1.219, 8.301], [5.734, 0.976, 4.652], [7.878, 3.065, 0.723], [9.773, 1.527, 2.271], [3.955, 8.166, 3.583], [6.684, 8.891, 0.012], [5.664, 4.451, 2.258], [7.136, 10.035, 5.963], [4.668, 11.055, 11.139], [1.453, 0.773, 8.768], [8.509, 8.107, 5.856], [0.335, 7.6, 9.475], [7.121, 1.406, 7.039], [1.74, 8.926, 2.091], [4.078, 5.429, 4.572], [9.452, 9.77, 9.943], [3.296, 3.39, 8.711], [5.762, 2.199, 9.702], [1.784, 9.445, 4.972], [7.692, 6.116, 7.868], [10.814, 4.345, 3.089], [1.573, 3.718, 5.454], [5.272, 7.558, 8.977], [2.763, 1.154, 4.695]]}}, "structure_relaxed_by_dft": {"cubic_cell_side_angstrom": 11.177, "positions_angstrom": {"Na": [[10.508, 10.791, 5.179], [7.491, 10.845, 2.409]], "O": [[5.605, 5.96, 1.652], [1.986, 2.149, 5.687], [1.096, 8.832, 3.56], [0.267, 5.088, 1.778], [6.854, 8.4, 5.786], [8.96, 4.027, 0.013], [9.933, 7.204, 1.945], [11.05, 1.185, 1.349], [4.6, 6.041, 5.954], [6.529, 1.986, 5.592], [4.046, 0.866, 1.013], [1.708, 8.407, 9.618], [2.44, 2.035, 8.534], [6.618, 5.039, 7.213], [9.907, 5.416, 3.877], [1.0, 0.563, 10.272], [8.436, 1.613, 1.22], [0.062, 1.094, 7.897], [10.258, 8.602, 9.129], [5.258, 0.68, 9.856], [8.749, 9.707, 6.203], [3.48, 6.589, 3.624], [7.932, 9.219, 10.295], [2.296, 10.637, 8.29], [10.939, 4.258, 9.24], [9.211, 2.48, 9.174], [6.619, 11.015, 7.124], [5.589, 1.429, 3.078], [9.417, 0.464, 3.389], [3.369, 8.888, 2.257], [4.525, 3.401, 1.675], [11.035, 6.694, 10.725], [5.28, 4.61, 3.84], [6.583, 10.748, 4.588], [3.374, 8.898, 4.893], [7.112, 3.831, 1.951], [2.879, 4.435, 4.928], [0.598, 3.717, 4.166], [2.982, 1.827, 3.225], [9.301, 7.915, 4.462], [9.869, 3.097, 2.619], [5.558, 8.085, 3.361], [6.734, 2.699, 10.816], [8.724, 6.807, 6.804], [4.628, 6.075, 8.619], [8.527, 5.213, 8.905], [2.276, 4.599, 9.022], [4.144, 3.831, 7.35], [4.453, 3.172, 9.782], [6.489, 2.255, 8.237], [1.358, 7.498, 1.378], [3.521, 10.028, 10.538], [0.857, 9.15, 6.204], [4.166, 8.636, 8.429], [0.562, 6.518, 8.224], [7.186, 8.146, 1.351], [6.792, 7.371, 8.38], [5.912, 10.22, 0.564], [0.911, 4.316, 6.778], [9.185, 11.043, 8.982], [4.232, 0.76, 5.239], [1.831, 11.01, 4.583], [8.724, 1.418, 6.935], [5.556, 7.921, 10.494], [10.212, 10.197, 0.057], [1.35, 10.183, 1.229], [7.643, 6.45, 3.196]], "Si": [[6.448, 7.149, 2.387], [0.868, 4.935, 8.285], [9.397, 4.031, 9.62], [9.224, 6.758, 3.336], [5.0, 5.213, 7.279], [4.247, 1.902, 2.226], [0.326, 11.128, 0.437], [2.906, 9.403, 9.16], [0.057, 6.587, 1.155], [9.657, 1.225, 8.263], [5.709, 0.971, 4.63], [7.858, 3.051, 0.737], [9.737, 1.511, 2.271], [3.953, 8.146, 3.584], [6.656, 8.869, 0.02], [5.644, 4.44, 2.258], [7.117, 10.007, 5.954], [4.64, 11.024, 11.095], [1.449, 0.777, 8.727], [8.508, 8.092, 5.849], [0.321, 7.583, 9.418], [7.092, 1.424, 7.011], [1.747, 8.887, 2.085], [4.06, 5.419, 4.564], [9.408, 9.745, 9.903], [3.292, 3.392, 8.685], [5.747, 2.205, 9.674], [1.769, 9.387, 4.979], [7.682, 6.098, 7.846], [10.783, 4.32, 3.073], [1.566, 3.691, 5.434], [5.258, 7.531, 8.949], [2.741, 1.126, 4.688]]}}, "run_times": ["melt and quench on the learned potential PET-MAD-S 1.6 (with VASP's single points, to correct its pressure), 4 runs (99 to 102 atoms): 4,006 to 8,497 s each on 4 vCPUs (AMD EPYC, Intel Xeon).", "r²SCAN+rVV10 relaxation in VASP, 6 runs (99 to 102 atoms): 302 to 2,303 s each on 16 vCPUs (AMD EPYC, Intel Xeon).", "r²SCAN response to a field in VASP, 4 runs (99 to 102 atoms): 819 to 1,619 s each on 16 vCPUs (AMD EPYC, Intel Xeon).", "r²SCAN response to a field in VASP (again, by damped steps, as the Born charges had missed their sum rule), 3 runs (99 to 102 atoms): 1,059 to 3,161 s each on 16 vCPUs (AMD EPYC, Intel Xeon).", "r²SCAN+rVV10 force constants in VASP, 4 runs (99 to 102 atoms): 757 to 1,441 s each on 16 vCPUs (AMD EPYC).", "r²SCAN+rVV10 elastic constants in VASP, 6 runs (99 to 102 atoms): 1,124 to 2,018 s each on 16 vCPUs (AMD EPYC, Intel Xeon).", "HSE06 levels in VASP, 4 runs (99 to 102 atoms): 102 to 209 s each on 16 vCPUs (AMD EPYC).", "r²SCAN optical spectrum in VASP, 4 runs (99 to 102 atoms): 504 to 681 s each on 16 vCPUs (AMD EPYC, Intel Xeon).", "melt and quench on the learned potential PET-MAD-S 1.6, 2 runs (99 atoms): 2,858 to 9,451 s each on 4 vCPUs (AMD EPYC, Intel Xeon)."]}